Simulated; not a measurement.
{"formula": "CrPd6Al", "space_group": "Cmmm", "property": "magnetic ground state among collinear orders", "method": {"name": "r²SCAN", "program": "dft", "known_error": "On metals of V to Ni other than oxides and halides in our tests, it told rightly whether a magnet has a net moment or is an antiferromagnet in 82 of 96, made strong magnets' net moments 14% too large on average, and gave moments to 13 of 22 that have no magnetic order. Its competing phases and elements may have used any of our builds. Put on one zero, their energies agreed within 0.13 meV per atom in nine of ten, but about one magnetic run in fifty ended in another state."}, "notes": ["The moments are spins alone, and a site's is that within a sphere whose radius is about 0.4 of its atom's shortest bond.", "r²SCAN puts the magnetic metals Cr, Fe and Co too low in energy beside many of their compounds, so one that has been made can seem unstable, most of all where that element is among its competing phases.", "Plain r²SCAN's moments in the antiferromagnetic metals that we tested were about right where the measured ones are large, but 1 to 2 μB too high where those are about 2 μB or less. Plain r²SCAN also gives moments, small or large, to many metals that have no magnetic order."], "caution": "Some of these results are doubtful; see the notes after them.", "values": {"magnetic_order": "antiferromagnetic", "kind_of_order_is_decided_in_this_method": true, "net_moment_μB_per_formula_unit": 0.0, "site_moments_μB": {"Cr": [3.25, -3.25]}, "list_of_orders": [{"order": "the ground state's order (spins opposed in all of the Cr–Cr pairs at 3.98 Å and none at 5.43 Å)", "energy_meV_per_magnetic_atom": -12.1}, {"order": "spins opposed in none of the Cr–Cr pairs at 3.98 Å and half at 5.43 Å", "energy_meV_per_magnetic_atom": -2.0}, {"order": "parallel spins", "energy_meV_per_magnetic_atom": 0}, {"order": "spins opposed in all of the Cr–Cr pairs at 3.98 Å and half at 5.43 Å", "energy_meV_per_magnetic_atom": 5.6}]}, "structure": {"cell": {"a": 7.443, "b": 7.92, "c": 3.978}, "sites": [["Cr", "2a", 0, 0, 0], ["Pd", "4e", 0.25, 0.25, 0], ["Pd", "4h", 0.2876, 0, 0.5], ["Pd", "4j", 0, 0.2182, 0.5], ["Al", "2b", 0.5, 0, 0]], "relaxed_in": "r²SCAN", "starting_structure": "a calculated one from the Alexandria database"}, "ground_state": {"method": "r²SCAN", "program": "dft", "energy_above_hull_meV_per_atom": 28}, "notes_on_the_results": {"notes": ["By their coarse meshes of k-points, the list's energies can be several meV off.", "Spins are opposed in all of the Cr–Cr pairs at 3.98 Å and in none at 5.43 Å. The spins form alternating (001) layers, 4.0 Å apart.", "This is the lowest state found from six collinear starts. The list's distances and energies, per Cr, are from rougher runs with fewer k-points, on the structure relaxed from parallel spins. With the full k-points, and relaxed only where that promised a gain, this state lies 17.0 meV per Cr below parallel spins. Relaxing this order promised next to no gain, so its structure is the one to which the parallel start relaxed. The list leaves out further states, from +14.9 up."]}}